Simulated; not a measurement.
{"formula": "Cs3Sn2I9", "space_group": "P-3m1", "property": "electric field gradients and quadrupole couplings", "method": {"name": "r²SCAN+rVV10", "program": "dft", "known_error": "These runs use's own PAW data, which differ from the ground state's."}, "notes": ["The gradients are for atoms at rest. Vzz is the tensor's principal value of largest size. A coupling is the size of eQVzz/h, for the isotope's tabulated quadrupole moment Q (Stone, IAEA, INDC(NDS)-0833, 2021). A site's number counts its element's sites in the structure's order.", "Spin–orbit coupling is left out, which can move the gradients at and beside Sn and I. In our tests it moved some heavy elements' by next to nothing, and Bi's in Bi₂Se₃ by over half."], "caution": "Some of these results are doubtful; see the notes after them.", "values": {"sites": {"Cs1": {"Vzz_1e21_V_per_m2": -0.46, "asymmetry": 0.0, "isotope": "133Cs", "quadrupole_coupling_size_MHz": 0.038, "highest_NQR_line_MHz": 0.008}, "Cs2": {"Vzz_1e21_V_per_m2": 0.41, "asymmetry": 0.0, "isotope": "133Cs", "quadrupole_coupling_size_MHz": 0.034, "highest_NQR_line_MHz": 0.007}, "Sn": {"Vzz_1e21_V_per_m2": -1.99, "asymmetry": 0.0}, "I1": {"Vzz_1e21_V_per_m2": 56.4, "asymmetry": 0.01, "Vzz_axis": "towards a neighbouring Sn", "isotope": "127I", "quadrupole_coupling_size_MHz": 938, "highest_NQR_line_MHz": 281}, "I2": {"Vzz_1e21_V_per_m2": 51.0, "asymmetry": 0.01, "Vzz_axis": "towards a neighbouring Sn", "isotope": "127I", "quadrupole_coupling_size_MHz": 848, "highest_NQR_line_MHz": 254}}}, "structure": {"cell": {"a": 8.328, "c": 10.232}, "sites": [["Cs", "1a", 0, 0, 0], ["Cs", "2d", "1/3", "2/3", 0.3377], ["Sn", "2d", "1/3", "2/3", 0.8151], ["I", "3e", 0.5, 0, 0], ["I", "6i", 0.1657, 0.8343, 0.6641]], "relaxed_in": "r²SCAN+rVV10", "starting_structure": "a calculated one from the Alexandria database"}, "ground_state": {"method": "r²SCAN+rVV10", "program": "dft", "energy_above_hull_meV_per_atom": 4, "magnetic_order": "none"}, "notes_on_the_results": {"notes": ["By Löwdin's projections in the DFT code, I1's p orbital along the axis of Vzz holds 1.48 electrons, and the two across it 1.88 each on average; I2's p orbital along the axis of Vzz holds 1.51 electrons, and the two across it 1.87 each on average. These counts move charge from anions to cations, so they compare only between sites with like neighbours, and to about 0.03 electron. In our tests such counts followed large changes of a gradient, but not always those of about 10%.", "At Cs1, Cs2 and Sn, a coarser mesh of k-points may change the gradient by up to a quarter, or by 0.04 × 10²¹ V/m² where it is small.", "The remaining notes are on the crystal's structure and ground state.", "The ground state's bands, in r²SCAN+rVV10, touch or overlap only slightly, and that functional can close a real gap."]}, "run_times": {"this_property": ["r²SCAN+rVV10 single point with electric field gradients (14 atoms, 448 k-points): 3.2 min on 4 vCPUs (Intel Xeon).", "r²SCAN+rVV10 single point with electric field gradients on a coarser k-mesh as a check (14 atoms, 144 k-points): 34 s on 4 vCPUs (Intel Xeon).", "r²SCAN+rVV10 single point (14 atoms, 100 k-points): 27 s on 16 vCPUs (Intel Xeon).", "Together these used 22 vCPU-minutes."]}}